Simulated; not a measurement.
{"formula": "CaPd2Sn", "space_group": "P6_3/mmc", "property": "optical response and colour of a metal", "method": {"name": "r²SCAN", "program": "dft", "known_error": "In our tests on 21 metals, its reflectance near 633 nm missed the measured one by 4 percentage points in the median, but by 19 to 28 in copper, TiN and AuAl₂, and in an earlier test by 38 in VN."}, "notes": ["The spectrum is that of independent particles, without local fields or spin–orbit coupling. The free electrons' damping isn't calculated, but taken as 0.1 eV. The transitions between bands are smeared by 0.1 eV, and their lifetimes, which would smooth peaks and dips, are left out.", "A reflectance is a flat surface's at normal incidence, and the colour is that of its mirror reflection in daylight. They and ε are means over polarisations. The film is free-standing and has that mean ε, and the sunlight is AM1.5G. The sphere is far smaller than the wavelength, and a value for a range is a mean over photon energy. The dip is the lowest clear local minimum from 390 to 750 nm, and its place is only rough.", "The lowest plasmon is taken as the first energy at which ε₁ rises through zero with an ε₂ under 2, or under 5 if that zero is sharp. The strongest peak of energy loss can lie far higher. Over 8 eV ε₁ often grazes zero, so the plasmon can be many eV wide, and another zero could have counted. Its energy hasn't been tested against measurement."], "caution": "The crystal's structure or ground state is in some doubt; see the notes after the results.", "values": {"unscreened_plasma_energy_of_free_electrons_eV": 6.16, "least_unscreened_plasma_energy_over_polarisations_eV": 4.76, "polarisation_of_plasmon_and_onset": "across c", "lowest_plasmon_eV": 11.28, "interband_onset_eV": null, "reflectance_percent": {"450 nm": 34, "550 nm": 49, "633 nm": 57, "650 nm": 60}, "permittivity_at_633_nm": {"ε1": -3.2, "ε2": 6.2}, "dip_in_reflectance": {"wavelength_nm": 420, "reflectance_percent": 31}, "interband_ε2": {"0.5 eV": 32, "0.75 eV": 8.7, "1 eV": 6.6, "1.25 eV": 7.1, "1.5 eV": 5.0, "2 eV": 6.2, "3 eV": 6.0, "5 eV": 6.8}, "plasmonic_quality_−ε1/ε2_at_633_nm": 0.51, "colour_CIELAB": {"L*": 76, "a*": -1, "b*": 15, "C*": 15}, "sunlight_absorbed_by_an_opaque_piece_percent": 35, "daylight_through_a_10_nm_film_percent": 48, "width_of_hyperbolic_range_eV": 0.0, "absorption_of_a_small_sphere_in_water_um2_per_um3": {"400 to 700 nm": 34, "700 to 1350 nm": 7.6}, "mean_interband_ε2_from_800_to_2500_nm": 9.1}, "structure": {"cell": {"a": 4.569, "c": 9.181}, "sites": [["Ca", "2c", "1/3", "2/3", 0.25], ["Pd", "4f", "1/3", "2/3", 0.5727], ["Sn", "2a", 0, 0, 0]], "relaxed_in": "r²SCAN", "starting_structure": "a calculated one from the Open Quantum Materials Database"}, "ground_state": {"method": "r²SCAN", "program": "dft", "energy_above_hull_meV_per_atom": 19, "magnetic_order": "none"}, "notes_on_the_results": {"notes": ["The free electrons' plasma energy is 6.16 eV (6.8 across c and 4.8 along c). The plasmon is given for light polarised across c, where the crystal conducts best. That polarisation's ε₁ first rises through zero at 2.83 eV, but with an ε₂ of 5.5 that is too damped to count as a plasmon. The lowest zero that is sharp, or has little loss, is the plasmon at 11.28 eV.", "Up to 8 eV, the mean ε₂ of the transitions between bands has local peaks of 7.7 at 2.2 eV, 7.0 at 3.3 eV and 7.0 at 5.0 eV. For light polarised across c, the ε₂ of the transitions between bands is already over 1 at 0.3 eV, the lowest energy that is looked at, so no onset is given. A clear window, in which it stays under 1 just above the plasmon, is looked for only where the plasmon lies under 5 eV.", "At 633 nm, by axis, ε is −6.5 + 4.7i across c and 3.4 + 9.3i along c. Depending on the polarisation, it reflects 68% across c and 36% along c, a contrast of 32 points.", "Between 0.5 and 5 eV, a small sphere of it in water absorbs with its most prominent peak at 2.60 eV, where its cross-section for each volume is 45 μm² per μm³ and ε is −2.1 + 5.5i for the polarisation that absorbs most. By 5 eV that cross-section has risen further, to 56. The sphere's plasmon needs ε₁ near −3.5 and a small ε₂.", "From 5.02 eV to 6.78 eV, ε₁ is negative for one polarisation and positive for another, and that is the widest of several such stretches. But to count as hyperbolic it has to be larger in size than ε₂ in both, and no such range is 0.05 eV wide. Within that stretch it comes nearest at 5.87 eV, where ε is −1.4 + 3.6i across c and 1.5 + 4.0i along c.", "The remaining notes are on the crystal's structure and ground state.", "The crystal lies 19 meV per atom above another structure of this formula, one built by analogy with a form of EuPd₂Ge, in space group Pna2_1."]}, "run_times": {"this_property": ["r²SCAN single point with independent-particle optics (8 atoms, 500 k-points, 140 bands, k·p interpolation between the k-points): 92 s on 4 vCPUs (AMD EPYC)."]}}